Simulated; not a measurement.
{"formula": "NbGe2", "space_group": "P6_222", "property": "surface energy and work function", "of": {"face": "(0 0 0 1)", "termination": "NbGe2, with NbGe2 at 2.26 Å beneath it as cut"}, "method": {"name": "r²SCAN on a slab", "program": "dft", "known_error": "In our r²SCAN tests, work functions were 0.2 eV too low on average and up to 0.7 (37 faces of 16 crystals), and five elements' mean surface energies within 21% of measurement; compounds' are untested."}, "notes": ["The surface stress is rough: in our test on one face of a metal, it went from 0.8 to 1.9 N/m with the mesh and the thickness.", "The cut breaks 18.6 Nb–Ge (2.68 Å), 9.3 Ge–Ge (2.66 Å) and 9.3 Nb–Nb (3.36 Å) bonds per nm², for the two new faces together.", "The slab is bare and stoichiometric. A learned potential (PET-OMat) chose its cut and starting positions, from which r²SCAN relaxed it. A reconstruction may have been missed, and no other thickness was tried."], "values": {"surface_energy_J_per_m2": 1.87, "work_function_eV": 4.31, "tensile_surface_stress_averaged_over_directions_N_per_m": 2.7, "outer_atoms_move_out_from_slab_middle_A": {"Nb": -0.1, "Ge": 0.17}}, "structure": {"cell": {"a": 4.981, "c": 6.773}, "sites": [["Nb", "3c", 0.5, 0, 0], ["Ge", "6i", 0.1633, 0.3266, 0]], "relaxed_in": "r²SCAN", "starting_structure": "a calculated one from the Materials Project", "slab": {"atoms": 18, "thickness_A": 13.5, "surface_cell": {"a": 4.98, "b": 4.98, "gamma": 120.0}}}, "ground_state": {"method": "r²SCAN", "program": "dft", "energy_above_hull_meV_per_atom": 0, "magnetic_order": "none"}, "run_times": {"this_property": ["The learned potential PET-OMat, first guess at the structure, which DFT may not use (9 atoms): 11 s on 4 vCPUs (AMD EPYC).", "The learned potential PET-OMat, screening and relaxations of candidate slabs, 3 runs (at most 112 atoms): from 31 s (1 face) to 2.4 min (14 faces) on 16 vCPUs, summing to 3.7 min.", "r²SCAN relaxation in a fixed cell, 5 runs (cell with vacuum): from 2.4 min (18 atoms, 64 k-points, 6 steps) to 30 min (54 atoms, 24 k-points, 7 steps) on 16 vCPUs, summing to 54 min.", "r²SCAN single point, 6 runs: from 33 s (18 atoms, 121 k-points, cell with vacuum) to 3.4 min (45 atoms, 49 k-points, cell with vacuum) on 16 vCPUs, summing to 10 min.", "r²SCAN single point, 3 runs (9 atoms): from 48 s (1,210 k-points) to 3.8 min (1,408 k-points) on 4 vCPUs (AMD EPYC), summing to 7.9 min.", "Together these used 19 vCPU-hours.", "These runs were for 5 cuts of its faces together."]}}